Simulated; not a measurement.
{"title": "The resistivity that dilute C adds to Mo5Si3", "method": "Plane-wave PAW DFT in our DFT code, at 570 eV with a Fermi–Dirac smearing of 0.1 eV. In a small cell of 64 sites, r²SCAN relaxed each defect from one or more shaken starts with no symmetry, and the lowest end was searched for lower electronic and magnetic states in each functional but LAK, which is run without spin, and only where r²SCAN finds no moment. A moment that gains under 0.01 eV is dropped. That form, and up to two within 0.2 eV of it, were then relaxed with their symmetry held in a large cell of 192 sites at the crystal's own lattice, which chose between them. The resistivity is that of a lone defect in the infinite metal, to all orders in the large cell's self-consistent potential (on 4×4×4 k-points), and is averaged over its equivalent sites and orientations. One at.% is one defect for each 100 of the crystal's atoms. PBEsol, RPBE and LAK take the same structure, scaled to their own volume of the crystal. It's the cold, dilute limit, with no phonons, clusters or Kondo effect, and with no spin–orbit coupling unless that is named.", "our tests": "In our r²SCAN tests on about ten symmetric defects in six good metals, a denser mesh or a smearing of 0.04 eV changed the resistivity by at most 2%, and a cell of half the size by at most 4% (or 5% for one very weak scatterer). On 28 impurities' places, about twice as many fresh starts of the same kinds found nothing lower by more than about 0.01 eV, but other kinds of start often did. The functionals' spread is no bound on the error. Every guest between the sites also had a separate search, which began with it in a host atom's place. That found a lower form for about one in twelve, all in compounds, and their records give that form or tell of it. About half of all the guests between the sites also had a wider search in VASP, which led to a form lower than ours for about 4% of them, so some of the rest probably have one too. Where H, B, C, N, O, F, P, S, Cl or Ar stands for a host atom, it was also searched from farther off that site. That found a lower form or pair at about one site in five, as their records say. Other guests had that search only in a few roomy hosts. About 600 of the searched sites also had a wider search in VASP, which led to a still lower form or pair at about 4% of them, so some of the rest probably have one too.", "lab check": "This method passed its lab check on elemental metals. The main method differed from the measured residual resistivities of 67 solutes and vacancies, in 12 elemental metals, by 30% on average, where our limit for passing is 35%. The 6 vacancies were off by a factor of 1.6 on average (5 too high), and the 12 solutes in cobalt by a factor of 1.6 on average (11 too low). The worst was a magnetic solute, too low by a factor of 4.9 in r²SCAN, but within a quarter in three other functionals. The main method differed from 6 less certain values, among them Ru's only two, by a factor of 2.3 on average. We found no measurement for Rh, Ir or a compound.", "host": {"formula": "Mo5Si3", "structure": "W5Si3 type", "space group": "I4/mcm (140)", "a, b and c in r²SCAN, Å": [9.641, 9.641, 4.896]}, "defects": [{"defect": "C between the sites", "the added resistivity in the dilute limit, in µΩ·cm per at.%, as a mean over directions": {"r²SCAN": 32.4, "PBEsol": 33.9, "RPBE": 34.3, "LAK": 33.2}, "the methods' range, as % of their mean": 6, "that resistivity along each axis, in r²SCAN": {"a": 31.6, "c": 34.1}, "that resistivity from the small cell, in r²SCAN": {"relaxed": 31.3}, "the relaxed defect, in r²SCAN": {"nearest atoms' distances from it, Å (and those of their sites in the perfect crystal)": ["2 Si at 1.88 (1.66)", "4 Mo at 2.11 (2.09)"], "largest move of a host atom, Å": 0.22, "swelling of the crystal at a fixed number of sites, Å³, from the stress": 6.7, "Bader charge, e": -2.32}, "search": {"starts": 7, "of which ended in this form": 3, "next lowest ends, in r²SCAN": [{"eV higher, in the small cell": 0.81, "nearest atoms": {"Si": 1, "Mo": 4}, "shortest distance, Å": 1.84}, {"eV higher, in the small cell": 1.54, "nearest atoms": {"Si": 2, "Mo": 3}, "shortest distance, Å": 1.92}]}}, {"defect": "C on the Si site 8h", "the added resistivity in the dilute limit, in µΩ·cm per at.%, as a mean over directions": {"r²SCAN": 34.3, "PBEsol": 32.6, "RPBE": 33.6, "LAK": 35.0}, "the methods' range, as % of their mean": 7, "that resistivity along each axis, in r²SCAN": {"a": 32.3, "c": 38.2}, "that resistivity from the small cell, in r²SCAN": {"relaxed": 34.8, "with the host's atoms left on their sites": 9.11}, "the relaxed defect, in r²SCAN": {"nearest atoms' distances from it, Å (and those of their sites in the perfect crystal)": ["1 Mo at 2.29 (2.39)", "2 Mo at 2.34 (2.58)", "2 Mo at 2.37 (2.36)", "2 Mo at 2.40 (2.63)", "1 Mo at 2.78 (2.87)"], "largest move of a host atom, Å": 0.24, "distance from the site's middle, Å": 0.52, "swelling of the crystal at a fixed number of sites, Å³, from the stress": -6.1, "Bader charge, e": -1.33}, "search": {"starts": 7, "of which ended in this form": 6, "next lowest ends, in r²SCAN": [{"eV higher, in the small cell": 2.01, "nearest atoms": {"Mo": 6}, "shortest distance, Å": 1.95}]}}, {"defect": "C on the Si site 4a", "the added resistivity in the dilute limit, in µΩ·cm per at.%, as a mean over directions": {"r²SCAN": 12.8, "PBEsol": 12.6, "RPBE": 12.6, "LAK": 12.3}, "the methods' range, as % of their mean": 4, "that resistivity along each axis, in r²SCAN": {"a": 12.0, "c": 14.4}, "that resistivity from the small cell, in r²SCAN": {"relaxed": 12.6, "with the host's atoms left on their sites": 4.64}, "the relaxed defect, in r²SCAN": {"nearest atoms' distances from it, Å (and those of their sites in the perfect crystal)": ["1 Si at 2.10 (2.09)", "4 Mo at 2.34 (2.44)"], "largest move of a host atom, Å": 0.11, "distance from the site's middle, Å": 0.35, "swelling of the crystal at a fixed number of sites, Å³, from the stress": -7.1, "Bader charge, e": -1.5}, "search": {"starts": 6, "of which ended in this form": 6}}, {"defect": "C bound to a vacancy on the Mo site 16k", "the added resistivity in the dilute limit, in µΩ·cm per at.%, as a mean over directions": {"r²SCAN": 47.9, "PBEsol": 47.7, "RPBE": 48.1, "LAK": 46.4}, "the methods' range, as % of their mean": 4, "that resistivity along each axis, in r²SCAN": {"a": 47.0, "c": 49.6}, "that resistivity from the small cell, in r²SCAN": {"relaxed": 47.4, "with the host's atoms left on their sites": 44.7}, "the relaxed defect, in r²SCAN": {"nearest atoms' distances from it, Å (and those of their sites in the perfect crystal)": ["1 Mo at 2.05 (1.91)", "1 Mo at 2.07 (2.26)", "1 Si at 2.10 (1.97)", "1 Mo at 2.21 (2.49)", "1 Si at 2.40 (2.44)"], "largest move of a host atom, Å": 0.28, "distance from the site's middle, Å": 1.2, "swelling of the crystal at a fixed number of sites, Å³, from the stress": -0.9, "Bader charge, e": -1.35}, "search": {"starts": 7, "of which ended in this form": 4, "next lowest ends, in r²SCAN": [{"eV higher, in the small cell": 0.91, "nearest atoms": {"Si": 3, "Mo": 3}, "shortest distance, Å": 1.94}, {"eV higher, in the small cell": 2.21, "nearest atoms": {"Si": 4, "Mo": 3}, "shortest distance, Å": 1.95}, {"eV higher, in the small cell": 2.37, "nearest atoms": {"Si": 3, "Mo": 2}, "shortest distance, Å": 1.9}]}}, {"defect": "C bound to a vacancy on the Mo site 4b", "the added resistivity in the dilute limit, in µΩ·cm per at.%, as a mean over directions": {"r²SCAN": 43.6, "PBEsol": 41.4, "RPBE": 42.9, "LAK": 44.9}, "the methods' range, as % of their mean": 8, "that resistivity along each axis, in r²SCAN": {"a": 39.7, "c": 51.4}, "that resistivity from the small cell, in r²SCAN": {"relaxed": 45.3, "with the host's atoms left on their sites": 35.9}, "the relaxed defect, in r²SCAN": {"nearest atoms' distances from it, Å (and those of their sites in the perfect crystal)": ["1 Si at 1.97 (1.88)", "1 Mo at 2.12 (2.01)", "1 Mo at 2.22 (2.53)", "1 Mo at 2.33 (2.40)", "1 Si at 2.41 (2.47)"], "largest move of a host atom, Å": 0.34, "distance from the site's middle, Å": 1.11, "swelling of the crystal at a fixed number of sites, Å³, from the stress": -6.5, "Bader charge, e": -1.6}, "search": {"starts": 6, "of which ended in this form": 4, "next lowest ends, in r²SCAN": [{"eV higher, in the small cell": 0.86, "nearest atoms": {"Si": 2, "Mo": 3}, "shortest distance, Å": 1.99}]}}], "where it sits": {"about": "Each place's energy over the lowest one's, in eV, with any host atom that it replaces returned to the crystal. Vibrations are left out, and this doesn't say how much dissolves. The energies depend on the host's chemical potentials, and are given at the two outer bounds, where one of its own point defects costs nothing. A compound that forms a second phase first can stop an eV or more short of either. A functional is left out if those defects lack it, or if in it they would form by themselves. A place that is lowest at both bounds is lowest at any composition, and otherwise these don't settle it.", "at the bound that is rich in Mo": {"between the sites": {"r²SCAN": 0.85, "PBEsol": 0.81, "RPBE": 0.71}, "on the Si site 8h": {"r²SCAN": 0.0, "PBEsol": 0.0, "RPBE": 0.0}, "on the Si site 4a": {"r²SCAN": 0.18, "PBEsol": 0.13, "RPBE": 0.14}, "bound to a vacancy on the Mo site 16k": {"r²SCAN": 2.62, "PBEsol": 2.65, "RPBE": 2.34}, "bound to a vacancy on the Mo site 4b": {"r²SCAN": 1.9, "PBEsol": 1.88, "RPBE": 1.66}}, "at the bound that is rich in Si": {"between the sites": {"r²SCAN": 0.01, "PBEsol": 0.0, "RPBE": 0.02}, "on the Si site 8h": {"r²SCAN": 0.92, "PBEsol": 0.88, "RPBE": 0.92}, "on the Si site 4a": {"r²SCAN": 1.1, "PBEsol": 1.01, "RPBE": 1.06}, "bound to a vacancy on the Mo site 16k": {"r²SCAN": 0.72, "PBEsol": 0.83, "RPBE": 0.68}, "bound to a vacancy on the Mo site 4b": {"r²SCAN": 0.0, "PBEsol": 0.06, "RPBE": 0.0}}, "halfway between those": {"between the sites": {"r²SCAN": 0.0, "PBEsol": 0.0, "RPBE": 0.0}, "on the Si site 8h": {"r²SCAN": 0.03, "PBEsol": 0.04, "RPBE": 0.09}, "on the Si site 4a": {"r²SCAN": 0.21, "PBEsol": 0.16, "RPBE": 0.23}, "bound to a vacancy on the Mo site 16k": {"r²SCAN": 1.24, "PBEsol": 1.34, "RPBE": 1.15}, "bound to a vacancy on the Mo site 4b": {"r²SCAN": 0.52, "PBEsol": 0.57, "RPBE": 0.46}}}, "series": ["The resistivity of C between the sites in conductors for wiring", "The resistivity of foreign atoms between the sites of Mo5Si3", "The resistivity of C in place of an atom in conductors for wiring", "The resistivity of foreign atoms on the Si site 8h of Mo5Si3", "The resistivity of foreign atoms on the Si site 4a of Mo5Si3", "The resistivity of foreign atoms on the Mo site 16k of Mo5Si3", "The resistivity of foreign atoms on the Mo site 4b of Mo5Si3"], "structures, in r²SCAN": {"crystal": {"primitive vectors, Å": [[0.0, 0.0, -4.8957], [4.8207, -4.8207, -2.4479], [-4.8207, -4.8207, 2.4479]], "atoms, Å": ["Si 1.6124 -6.4331 -4.8957", "Si -1.6124 -6.4331 -2.4479", "Si 1.6124 -3.2083 -2.4479", "Si -1.6124 -3.2083 0", "Si 0 0 -3.6718", "Si 0 0 -1.2239", "Mo -2.6623 -5.5612 0", "Mo 2.6623 -4.0802 -4.8957", "Mo 0.7405 -7.483 -2.4479", "Mo -0.7405 -2.1584 -2.4479", "Mo 0.7405 -2.1584 -4.8957", "Mo 2.6623 -5.5612 -2.4479", "Mo -2.6623 -4.0802 -2.4479", "Mo -0.7405 -7.483 0", "Mo 0 -4.8207 -3.6718", "Mo 0 -4.8207 -1.2239"], "supercell, in primitive vectors": [[1, -2, 0], [1, 0, 2], [-3, -1, -1]]}, "C between the sites": {"place in the crystal, Å": [-2.41, -2.41, 1.224], "nearest atoms, from there": ["C 0 0 0", "Si -0.869 0.869 1.418", "Si 0.869 -0.869 -1.418", "Mo 1.729 0.301 1.175", "Mo -0.301 -1.729 1.175", "Mo -1.729 -0.301 -1.175", "Mo 0.301 1.729 -1.175", "Mo 2.422 -2.422 -0.027", "Mo -2.422 2.422 0.027", "Mo 0.255 3.198 1.263", "Mo 3.198 0.255 -1.263", "Mo -3.198 -0.255 1.263", "Mo -0.255 -3.198 -1.263", "Si 2.441 2.441 0", "Si -2.441 -2.441 0", "Si 0.788 -0.788 3.638", "Si -0.788 0.788 -3.638", "Mo -1.681 -0.25 3.675", "Mo 0.25 1.681 3.675", "Mo 1.681 0.25 -3.675", "Mo -0.25 -1.681 -3.675", "Mo 2.389 -2.389 2.43", "Mo -2.389 2.389 -2.43", "Si 2.418 2.419 2.454", "Si -2.419 -2.418 2.454", "Si 2.419 2.418 -2.454", "Si -2.418 -2.419 -2.454"]}, "C on the Si site 8h": {"place in the crystal, Å": [1.612, -6.433, -4.896], "nearest atoms, from there": ["C 0.001 -0.001 0.517", "Mo 2.24 -0.483 0.025", "Mo 0.483 -2.24 0.025", "Mo -2.149 -0.947 0.004", "Mo 0.947 2.149 0.004", "Mo -1.533 1.533 -1.224", "Mo -1.544 1.544 1.206", "Mo -0.845 -1.063 2.459", "Mo 1.063 0.845 2.459", "Mo -0.884 -1.046 -2.526", "Mo 1.046 0.884 -2.526", "Si 1.575 -1.575 -2.461", "Si 1.615 -1.615 2.537", "Si -1.61 -3.178 -1.229", "Si 3.178 1.61 -1.229", "Si 3.204 1.623 1.229", "Si -1.623 -3.204 1.229", "Si -3.214 -0.005 2.453", "Si 0.005 3.214 2.453", "Si -3.224 0.002 -2.452", "Si -0.002 3.224 -2.452", "Mo -1.607 1.607 3.669", "Mo -1.613 1.613 -3.677", "Mo -4.263 0.869 -0.003", "Mo -0.869 4.263 -0.003", "Si -3.182 3.182 0"]}, "C on the Si site 4a": {"place in the crystal, Å": [0.0, 0.0, -3.672], "nearest atoms, from there": ["C 0 0 0.354", "Si 0 0 -2.448", "Si 0 0 2.459", "Mo 2.089 -0.694 1.158", "Mo -2.089 0.694 1.158", "Mo -0.694 -2.089 1.158", "Mo 0.694 2.089 1.158", "Mo 2.098 0.714 -1.175", "Mo -0.714 2.098 -1.175", "Mo -2.098 -0.714 -1.175", "Mo 0.714 -2.098 -1.175", "Si 3.208 -1.612 -1.222", "Si -3.208 1.612 -1.222", "Si -1.612 -3.208 -1.222", "Si 1.612 3.208 -1.222", "Si 3.206 1.622 1.223", "Si -3.206 -1.622 1.223", "Si 1.622 -3.206 1.223", "Si -1.622 3.206 1.223", "Mo 0.73 -2.146 3.662", "Mo -2.146 -0.73 3.662", "Mo 2.146 0.73 3.662", "Mo -0.73 2.146 3.662", "Mo 0.729 2.155 -3.672", "Mo -2.155 0.729 -3.672", "Mo 2.155 -0.729 -3.672", "Mo -0.729 -2.155 -3.672"]}, "C bound to a vacancy on the Mo site 16k": {"place in the crystal, Å": [-2.662, -5.561, 0.0], "nearest atoms, from there": ["C 0.978 0.009 0.69", "Si -0.577 -2.39 0.009", "Si 0.982 2.291 -0.068", "Si -2.069 0.707 -1.217", "Si -2.114 0.685 1.184", "Mo 1.83 -1.765 0.056", "Mo 0.069 1.304 2.24", "Si 1.017 -0.842 -2.514", "Mo -0.017 1.501 -2.522", "Si 1.078 -0.927 2.57", "Mo 2.615 0.716 -1.214", "Mo 2.788 0.787 1.255", "Mo -1.447 -1.413 -2.465", "Mo -1.416 2.883 -0.013", "Mo -1.468 -1.438 2.487", "Mo -2.9 -1.416 -0.005", "Mo 0.489 -3.304 -2.416", "Mo 0.485 -3.324 2.441", "Si -2.134 0.74 3.65", "Si -2.171 0.747 -3.675", "Si 4.295 -0.869 -0.011", "Mo -4.311 1.488 -0.009", "Mo 3.383 -1.907 -2.432", "Mo 1.924 3.378 2.429", "Mo 2.665 0.75 -3.671", "Si -0.527 3.895 2.415", "Mo 1.918 3.412 -2.46"]}, "C bound to a vacancy on the Mo site 4b": {"place in the crystal, Å": [0.0, -4.821, -3.672], "nearest atoms, from there": ["C 0.525 0.963 -0.165", "Mo 0.022 0.004 -2.106", "Mo 0.002 0 2.137", "Si -1.565 -1.574 1.024", "Si -1.624 1.559 -1.066", "Si 1.583 -1.632 -1.028", "Si 1.697 1.604 1.28", "Mo 2.62 0.691 -1.149", "Mo -0.673 2.662 1.179", "Mo -0.729 -2.686 -1.224", "Mo -2.709 0.699 1.206", "Mo 0.729 -2.693 1.23", "Mo -2.704 -0.74 -1.224", "Mo 2.728 -0.802 1.273", "Mo 0.686 2.774 -1.262", "Si -1.587 1.584 3.559", "Si 1.579 1.59 -3.573", "Si -1.589 -1.585 -3.579", "Si 1.59 -1.595 3.595", "Mo 2.648 -0.736 -3.635", "Mo 0.743 -2.651 -3.64", "Mo -0.751 -2.652 3.646", "Mo -2.656 -0.755 3.649", "Mo -2.66 0.743 -3.651", "Mo -0.734 2.676 -3.648", "Mo 0.744 2.663 3.662", "Mo 2.683 0.729 3.669"]}}, "run_times": ["r²SCAN relaxation of the perfect crystal in our DFT code (16 atoms): 90 s on 8 vCPUs (Intel Xeon).", "r²SCAN relaxations from several starts, without symmetry, in our DFT code, 5 runs (64 to 65 atoms): 1,559 to 3,061 s each on 16 vCPUs (AMD EPYC, Intel Xeon, Intel Xeon 6975P-C, Intel Xeon Platinum 8259CL).", "r²SCAN search for lower electronic states in our DFT code, 5 runs (64 to 65 atoms): 569 to 955 s each on 16 vCPUs (AMD EPYC, Intel Xeon, Intel Xeon 6975P-C).", "PBEsol stresses of the perfect crystal, for its volume, in our DFT code (16 atoms): 232 s on 8 vCPUs (Intel Xeon).", "PBEsol search for lower electronic states in our DFT code, 5 runs (64 to 65 atoms): 201 to 441 s each on 16 vCPUs (AMD EPYC, AMD EPYC 9R45, Intel Xeon 6975P-C).", "RPBE stresses of the perfect crystal, for its volume, in our DFT code (16 atoms): 235 s on 8 vCPUs (Intel Xeon).", "RPBE search for lower electronic states in our DFT code, 5 runs (64 to 65 atoms): 226 to 684 s each on 16 vCPUs (AMD EPYC, Intel Xeon, Intel Xeon 6975P-C).", "r²SCAN relaxation in our DFT code, 3 runs (192 to 193 atoms): 324 to 504 s each on 16 vCPUs (AMD EPYC, Intel Xeon).", "r²SCAN residual resistivity in our DFT code, 11 runs (64 to 193 atoms): 253 to 2,011 s each on 16 vCPUs (AMD EPYC 9755, Intel Xeon, Intel Xeon 6975P-C).", "PBEsol residual resistivity in our DFT code, 2 runs (192 to 193 atoms): 792 to 879 s each on 16 vCPUs (AMD EPYC).", "RPBE residual resistivity in our DFT code, 2 runs (192 to 193 atoms): 807 to 936 s each on 16 vCPUs (AMD EPYC 9R45, Intel Xeon).", "LAK stresses of the perfect crystal, for its volume, in our DFT code (16 atoms): 221 s on 8 vCPUs (AMD EPYC).", "LAK residual resistivity in our DFT code, 2 runs (192 to 193 atoms): 859 to 1,548 s each on 16 vCPUs (AMD EPYC, Intel Xeon Platinum 8488C).", "r²SCAN single point on the perfect supercell in our DFT code, 2 runs (64 to 192 atoms): 33 to 107 s each on 16 vCPUs (AMD EPYC).", "PBEsol single point on the perfect supercell in our DFT code (192 atoms): 90 s on 16 vCPUs (AMD EPYC).", "RPBE single point on the perfect supercell in our DFT code (192 atoms): 99 s on 16 vCPUs (AMD EPYC).", "r²SCAN stresses of the perfect crystal, for its volume, in our DFT code (16 atoms): 205 s on 8 vCPUs (AMD EPYC).", "r²SCAN residual resistivity in our DFT code, in which at least one calculation stopped for want of memory, 3 runs: 80 to 556 s each on 16 vCPUs (AMD EPYC, AMD EPYC 9755, Intel Xeon 6975P-C).", "r²SCAN residual resistivity in our DFT code, 3 runs (192 atoms): 40 to 56 s each on one H100.", "PBEsol residual resistivity in our DFT code, in which at least one calculation stopped for want of memory, 3 runs: 82 to 1,071 s each on 16 vCPUs (Intel Xeon).", "PBEsol residual resistivity in our DFT code, 3 runs (192 atoms): 40 to 69 s each on one H100.", "RPBE residual resistivity in our DFT code, in which at least one calculation stopped for want of memory, 3 runs: 80 to 323 s each on 16 vCPUs (AMD EPYC, Intel Xeon).", "RPBE residual resistivity in our DFT code, 3 runs (192 atoms): 33 to 45 s each on one H100.", "LAK residual resistivity in our DFT code, in which at least one calculation stopped for want of memory, 3 runs: 108 to 175 s each on 16 vCPUs (AMD EPYC, AMD EPYC 9755, Intel Xeon).", "LAK residual resistivity in our DFT code, 3 runs (192 atoms): 59 to 76 s each on one H100.", "r²SCAN relaxation in our DFT code, in which at least one calculation stopped for want of memory, 2 runs: 370 to 2,304 s each on 16 vCPUs (AMD EPYC, Intel Xeon).", "r²SCAN relaxation in our DFT code, 2 runs (192 atoms): 32 to 34 s each on one H100."]}